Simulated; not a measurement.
{"formula": "CsRbTl2Br8", "space_group": "I-4", "property": "Bader charges", "method": {"name": "r²SCAN+rVV10, with Bader's analysis of the density", "program": "our DFT code", "known_error": "In our tests on over 100 crystals, our DFT code's and VASP's mean charges of an element differed by 0.01 e in the median, and by about 0.3 e at most, in perchlorates, where our DFT code's match a calculation with all the electrons."}, "notes": ["A Bader charge is not an oxidation state: in a salt it's usually smaller, and in an alloy it also counts how the atoms share the space.", "Our own script averages the atoms' charges, and gives any maximum of the density on a bond between two like atoms of a non-metal or metalloid to those atoms.", "The values leave out spin–orbit coupling.", "The remaining notes are on the crystal's structure and ground state.", "The gap of a halide in r²SCAN+rVV10 is typically 25 to 35% too narrow, by our tests."], "values": {"mean_charges_e": {"Cs": 0.85, "Rb": 0.86, "Tl": 1.13, "Br": -0.5}, "mean_basin_volumes_Å3": {"Cs": 37.4, "Rb": 28.7, "Tl": 22.8, "Br": 41.8}}, "structure": {"cell": {"a": 7.505, "c": 16.56}, "sites": [["Cs", "2a", 0, 0, 0], ["Rb", "2c", 0, 0.5, 0.25], ["Tl", "2b", 0, 0, 0.5], ["Tl", "2d", 0, 0.5, 0.75], ["Br", "8g", 0.1566, 0.238, 0.4107], ["Br", "8g", 0.1687, 0.7368, 0.8352]], "relaxed_in": "r²SCAN+rVV10", "starting_structure": "a calculated one from the Alexandria database"}, "ground_state": {"method": "r²SCAN+rVV10", "program": "our DFT code", "energy_above_hull_meV_per_atom": 23, "magnetic_order": "none"}, "notes_on_the_results": {"notes": ["The basins leave out 4% of the cell, where the density is under 0.001 electrons per bohr³."]}, "run_times": {"this_property": ["Our DFT code, r²SCAN+rVV10 single point with Bader charges (12 atoms, 75 k-points): 53 s on 4 vCPUs (Intel Xeon)."]}}